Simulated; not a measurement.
{"formula": "MgSiO3", "space_group": "Pbcn", "property": "Bader charges", "method": {"name": "r²SCAN, with Bader's analysis of the density", "program": "our DFT code", "known_error": "In our tests on over 100 crystals, our DFT code's and VASP's mean charges of an element differed by 0.01 e in the median, and by about 0.3 e at most, in perchlorates, where our DFT code's match a calculation with all the electrons."}, "notes": ["A Bader charge is not an oxidation state: in a salt it's usually smaller, and in an alloy it also counts how the atoms share the space.", "Our own script averages the atoms' charges, and gives any maximum of the density on a bond between two like atoms of a non-metal or metalloid to those atoms.", "The remaining notes are on the crystal's structure and ground state.", "A real form can lie above another if it is made at high pressure or temperature. DFT can also misrank two forms, as r²SCAN puts rutile above anatase, and hcp Co above bcc.", "The gap in r²SCAN is typically 20 to 30% too narrow, by our tests."], "structure": {"cell": {"a": 9.263, "b": 8.725, "c": 5.318}, "sites": [["Mg", "4c", 0, 0.0962, 0.25], ["Mg", "4c", 0, 0.7371, 0.25], ["Si", "8d", 0.2078, 0.4088, 0.0663], ["O", "8d", 0.1181, 0.0939, 0.5783], ["O", "8d", 0.123, 0.2502, 0.0696], ["O", "8d", 0.1505, 0.4753, 0.79]], "relaxed_in": "r²SCAN", "starting_structure": "a calculated one from the Materials Project"}, "values": {"mean_charges_e": {"Mg": 1.77, "Si": 3.33, "O": -1.7}, "mean_basin_volumes_Å3": {"Mg": 4.8, "Si": 2.8, "O": 15.4}}, "ground_state": {"method": "r²SCAN", "program": "our DFT code", "energy_above_hull_meV_per_atom": 6, "magnetic_order": "none"}, "notes_on_the_results": {"notes": ["The remaining notes are on the crystal's structure and ground state.", "The crystal's relaxation began in space group Pna2_1 with 40 atoms in the primitive cell, and ended within 0.03 Å of the higher symmetry of space group Pbcn.", "The crystal lies 6 meV per atom above another structure of this formula, a measured one (COD 1548551) in space group P2_1/c."]}, "run_times": {"this_property": ["Our DFT code, r²SCAN single point with Bader charges (40 atoms, 90 k-points): 24 s on 16 vCPUs (AMD EPYC)."]}}